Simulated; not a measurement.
{"reaction": "[GeCl₂(OH)₂(H₂O)] + 2 e⁻ ⇌ [GeCl₂(OH)₂]²⁻ + H₂O", "what": "Reduction of Ge(IV) with 2 × chloride, at a net charge of 0, to Ge(II), with no proton", "ligand": {"name": "chloride", "as_a_neutral_molecule": "HCl", "SMILES_without_its_movable_protons,_and_with_its_donors_numbered": "[Cl-:1]"}, "about": "An equilibrium in water at 25 °C and infinite dilution, of the sort that decides what wet etches, cleans and polishes dissolve and keep in solution. A complex here has one central atom, and is given in its lowest form found, with whatever number of bound waters that has. Ions and ligands are crossed to fill series, so many of these species would really precipitate, polymerise or react further, or form too slowly to be seen, and none of that is considered.", "series": ["Reduction of M(IV) with 2 × chloride, at a net charge of 0, to M(II), with no proton", "Reduction of Ge(IV) with 2 × L, at a net charge of 0, to Ge(II), with no proton", "Reduction of Ge(IV) with n × chloride, at a net charge of 0, to Ge(II), with no proton", "Reduction of Ge(IV) with 2 × chloride, at a net charge of q, to Ge(II), with no proton"], "method": {"solvent": "There are two models of the water, both inside a continuum. The fuller one gives each solute 12 explicit outer waters, beyond any that are bound to its centre. The other has no outer waters. The continuum has no hydrogen bonds, and hydrates small or highly charged ions too weakly, so without outer waters a reaction that neutralises charge is often too favourable by many powers of ten.", "structures": "The learned potential OrbMol-v2, with a cheap continuum and corrections from DFT, searched the number of bound waters, the donors, the protons' places, the shape and the conformation. The lowest forms were then relaxed in B3LYP-D4 by PySCF, in C-PCM water with SMD's radii, with def2-SVP on H to F, def2-TZVP on heavier atoms (less the main groups' f functions), and diffuse functions on N, chalcogens and halogens. They were ranked by their free energy in ωB97M-V, the main method, less 8 kJ/mol for each bound water, which is our estimate of its gain from outer waters. The lowest was given outer waters, as were any close second and any likely form with one or two more bound waters, which may last only among outer ones. The lowest of those was then taken, by that method and the potential's vibrations, or by DFT's own where those were in doubt. It's used in every method. The model with no outer waters uses the form from which that cluster was begun, which needn't be its own lowest. Except under its clusters, a species is described below as it is with no outer waters.", "outer_waters": "The learned potential searched about 250 arrangements of the outer waters on that form, and B3LYP-D4 relaxed the whole of the likeliest cluster in which the solute keeps its protons and ligands. Its vibrations are from one-sided differences of DFT's forces, less the potential's estimate of their anharmonic error. A solute X has the chemical potential of X(H₂O)₁₂, less that of (H₂O)₁₂ at a twelfth of the liquid's concentration. One minimum so stands for the liquid's many arrangements. Bound waters may come off as it relaxes, which leaves more than 12 outer ones, and those further ones are subtracted at water's own chemical potential. The solute's conformation isn't searched again among the waters, so it may keep an inner hydrogen bond that they would really open. A free ligand, or an ion with only water's ligands, usually has the mean of two or three independent searches. Any CCSD(T) value with outer waters is ωB97M-V's, plus what CCSD(T) changes in the reaction without them, in which each proton is for this counted as H₃O⁺ less H₂O. There is none if a species has another form among the waters.", "free_energies": "All methods share the terms for nuclear motion: a rigid rotor with B3LYP-D4's unscaled harmonic vibrations, from differences of its forces, with Grimme's free-rotor entropy for modes under about 100 cm⁻¹. Small imaginary wavenumbers, which waters' nearly free turns often give, count as real. The terms include the spin's multiplicity and the symmetry number, which for a complex and its clusters is that of its donors on the nearest ideal polyhedron, halved if it's chiral and its ligand isn't. A linear complex has the whole molecule's, if that is larger. Other forms, conformers and orbital degeneracy aren't counted. Solutes are at 1 mol/L, and water is the pure liquid.", "energies": "Final energies are single points by PySCF, in the def2-TZVPD basis with density fitting, in SMD's continuum of water at 25 °C, with SMD18's radii for Br and I and at least 2 Å for each metal. Elements past Kr have def2's scalar-relativistic core potentials, and there is no other relativity, no spin–orbit coupling and no counterpoise correction. The second continuum is C-PCM, with 1.2 times the van der Waals radii (1.32 Å for H, and at least 2.4 Å for metals) and no surface tensions. The values in a vacuum are on the same structures. There most ions with two or more negative charges don't bind their last electrons, which only the basis holds in. CCSD(T) is a composite estimate of its basis limit in a vacuum, with ωB97M-V's solvation energy added: Hartree–Fock in quadruple zeta, MP2's correlation extrapolated from triple and quadruple zeta (both by PySCF), and Psi4's DLPNO-CCSD(T) less its local MP2 in triple zeta, with its normal cut-offs, but for a tight one on pairs and looser ones on triples. The bases are jun-cc-pV(n+d)Z for H, B to F and Al to Cl, cc-pwCVnZ for the d block, and aug-cc-pwCVnZ less its highest diffuse shell for the heavier p block, with core potentials from Cu on. The d block's outer cores and the heavier p block's d shells are correlated, and other cores are frozen. On 14 small reactions of ours, the local approximation was 0.014 eV (0.6% of their mean size) from canonical CCSD(T) on average, and at most 0.04 eV (3%), and bound every complex a little too weakly. ωB97M-V was repeated in def2-QZVPPD, as a check of the basis. Psi4 repeated ωB97M-V as a second code, with PCMSolver's IEF-PCM on the same spheres, in the median of five tilings. It began from PySCF's orbitals in a small basis, and took from PySCF SMD's surface tensions and any core potentials' integrals.", "water": "With outer waters, a water molecule's chemical potential is the step from (H₂O)₁₂ to (H₂O)₁₃, by the means of about 16 searches of each. Without them, it's that of one molecule in the continuum, at 55.34 mol/L.", "protons": "With outer waters, the proton's chemical potential is calculated, as the step from (H₂O)₁₂ to H⁺(H₂O)₁₂. Without them it isn't calculated: its hydration free energy is −1112.5 kJ/mol, which Tissandier and colleagues derived from measurements (as given by Kelly, Cramer and Truhlar, J. Phys. Chem. B 111, 408).", "electrons": "The electron is at the standard hydrogen electrode, with H₂ gas at 1 bar calculated in the same method.", "properties": "Charges, spins and Wiberg's bond orders are of ωB97M-V's orbitals in SMD, in intrinsic atomic orbitals that are built on the free atoms' Hartree–Fock orbitals. The frontier levels are that calculation's too, where the lowest empty one is often a diffuse state, and the dipole is about the centre of mass.", "tests": "Of 464 species that were searched again with twice the starts, 13 came out over 14 kJ/mol lower with outer waters, which is 2.5 powers of ten in a constant, and 13 as much higher. The largest fall was 25 kJ/mol. Of 925 searches of outer waters on ions that had several, 1 ended over 25 kJ/mol above their middle one, or the lower of two. Such a stray is left out, but wouldn't be noticed in a complex with a ligand, which nearly always has only one. In 189 reactions with no outer waters, ωB97M-V/def2-QZVPPD was 2.9 kJ/mol from the main method on average (4.2% of their free energies' mean size). In 189 reactions with no outer waters, ωB97M-V by Psi4 was 0.9 kJ/mol from the main method on average (1.3% of their free energies' mean size).", "runs": "The runs below include those on rival forms, whose warnings needn't apply to the forms that are used."}, "no_value_with_outer_waters": "No cluster of [GeCl₂(OH)₂]²⁻ lasted in DFT: in 5 attempts, a ligand came off the centre.", "results": [{"model": "with no outer waters", "equation": "[GeCl₂(OH)₂(H₂O)] + 2 e⁻ ⇌ [GeCl₂(OH)₂]²⁻ + H₂O", "known_error": "Against 76 potentials that were measured, or follow from measured constants, ωB97M-V's values with no outer waters were 0.47 V off on average (83% of their mean size), with a mean error of +0.43. The other methods' average misses were: PBE0-D3(BJ) 0.36, r²SCAN-D4 0.27, LC-ωPBE-D3(BJ) 0.44, CCSD(T) 0.29 (on 12). Between like-charged cases that differ only in the ion or the ligand, the 104 changes were off by 29% of their measured mean size, and 99% of the 83 of 0.2 V or more had the right sign. Within one oxidation state, the 46 changes were off by 18% of their measured mean size, and 100% of the 35 of 0.2 V or more had the right sign. The check of ωB97M-V, whose marks were 0.3 V, 50% and 85%, was missed. For the 2 with this case's charges, the mean error was −0.12. For the 6 with this ligand, the mean error was +0.51, with a standard deviation of 0.38. Too few have this ion to give an error for those.", "standard potential against the hydrogen electrode, in V": {"ωB97M-V": -0.3, "PBE0-D3(BJ)": -0.47, "r²SCAN-D4": -0.51, "LC-ωPBE-D3(BJ)": -0.6, "CCSD(T)": -0.39}, "agreement": "The 5 methods agree in sign, and span 0.30, or 100% of ωB97M-V's value. They share the structures and the model of the water, whose errors aren't in that spread.", "in_another_continuum": {"ωB97M-V in C-PCM": -0.23}, "repeats": {"ωB97M-V": -0.301, "ωB97M-V/def2-QZVPPD": -0.32, "ωB97M-V by Psi4": -0.296}}], "free_energy's_parts_kJ_per_mol, with H₂ as the reductant": {"ωB97M-V energy in a vacuum": 3094.0, "ωB97M-V SMD solvation": -730.8, "the protons' cited hydration": -2225.1, "B3LYP-D4 nuclear motion, with spin and symmetry": -80.0, "total with no outer waters": 58.1}, "species": [{"species": "[GeCl₂(OH)₂(H₂O)]", "spin": "singlet", "coordination_number": 5, "shape": "trigonal bipyramidal", "opposite_each_other": ["Cl and H₂O"], "bonds_to_the_centre": [{"donor": "Cl", "B3LYP-D4_lengths_Å": [2.181, 2.268], "ωB97M-V_bond_orders": [0.83, 0.71]}, {"donor": "OH", "B3LYP-D4_lengths_Å": [1.783, 1.784], "ωB97M-V_bond_orders": [0.77, 0.77]}, {"donor": "H₂O", "B3LYP-D4_lengths_Å": [2.149], "ωB97M-V_bond_orders": [0.3]}], "ωB97M-V_charges_e": {"Ge": 1.44, "Cl, on average": -0.39, "H₂O": 0.21, "OH, on average": -0.44}, "most_positive_proton": {"on": "O", "ωB97M-V_charge_e": 0.445, "B3LYP-D4_bond_length_Å": 0.974}, "ωB97M-V_levels_eV": {"highest filled": -10.88, "lowest empty": 0.253}, "ωB97M-V_dipole_D": 5.44, "ωB97M-V_SMD_solvation_energy_kJ_per_mol": -71.3, "CCSD_T1_diagnostic": 0.0116, "B3LYP-D4_zero_point_energy_kJ_per_mol": 145.5, "symmetry_number": 1, "searched": {"relaxations by the learned potential": 264, "constitutions ranked by DFT": 10, "forms that DFT began to relax": 7}, "other_forms": [{"form": "[GeCl₂(OH)₂]", "spin": "singlet", "shape": "tetrahedral", "donors": {"Cl": 2, "OH": 2}, "free_energy_above_it_with_no_outer_waters_kJ_per_mol": {"ωB97M-V": -18.0, "PBE0-D3(BJ)": -21.6, "r²SCAN-D4": -14.7, "LC-ωPBE-D3(BJ)": -24.4}}], "B3LYP-D4_harmonic_wavenumbers_cm⁻¹": "112 118 146 182 193 204 228 271 296 303 325 337 388 568 656 699 724 956 978 1601 3718 3762 3771 3789", "B3LYP-D4_atoms_Å": "Ge 0.000 0.000 0.000; Cl 1.673 0.857 -1.270; Cl -1.624 0.346 -1.415; O -1.527 -0.769 1.302; O 0.620 -1.670 0.094; O 0.153 1.133 1.368; H 0.851 1.787 1.198; H -1.210 -0.889 2.215; H 1.414 -1.773 -0.459; H -1.894 -1.631 1.038", "forms_compared_with_outer_waters": {"about": "Each is from its own search, and as DFT left it. Their free energies are by ωB97M-V and the learned potential's vibrations, and are unsure by about 10 kJ/mol. ", "forms": [{"form": "[GeCl₂(OH)₂(H₂O)]", "spin": "singlet", "shape": "trigonal bipyramidal", "donors": {"Cl": 2, "H₂O": 1, "OH": 2}, "free_energy_kJ_per_mol": 0}, {"form": "[GeCl₂(OH)₂]", "spin": "singlet", "shape": "tetrahedral", "donors": {"Cl": 2, "OH": 2}, "free_energy_kJ_per_mol": 5}]}, "its_clusters_with_outer_waters": [{"hydrogen_bonds_given_to_the_outer_waters": 4, "hydrogen_bonds_taken_from_them": 3, "ωB97M-V_charge_on_them_e": 0.18, "B3LYP-D4_bonds_to_the_centre_Å": {"Cl": [2.206, 2.307], "OH": [1.782, 1.794], "H₂O": [2.0]}, "ωB97M-V_chemical_potential_less_that_with_no_outer_waters_kJ_per_mol": -5.5}], "the_first_cluster's_B3LYP-D4_atoms_Å": "Ge 0.000 0.000 0.000; Cl 1.629 1.242 -1.060; Cl -1.383 0.143 -1.713; O -1.462 -1.003 0.925; O 1.002 -1.485 0.106; O -0.138 1.107 1.389; H 0.431 1.923 1.369; H -1.259 -1.330 1.865; H 1.948 -1.403 -0.204; H -1.858 -1.784 0.434; O -1.002 -1.985 3.290; H -1.100 -1.352 4.046; H -0.058 -2.258 3.235; O 3.611 -1.699 -0.490; H 3.727 -2.282 -1.256; H 3.876 -2.244 0.293; O 1.460 -2.904 2.455; H 1.284 -2.354 1.656; H 1.079 -3.785 2.212; O 4.139 -3.060 1.839; H 4.387 -3.991 1.726; H 3.200 -3.079 2.150; O -1.393 -0.098 5.208; H -1.678 0.605 4.573; H -2.172 -0.275 5.758; O -2.310 -4.280 2.368; H -2.532 -3.961 1.468; H -1.951 -3.482 2.814; O 0.219 -5.211 1.578; H 0.218 -4.898 0.648; H -0.687 -4.992 1.898; O -0.713 4.179 3.652; H -0.385 4.214 4.564; H -1.233 3.341 3.598; O 1.119 3.466 1.726; H 0.550 3.780 2.471; H 2.010 3.389 2.098; O -2.433 -3.175 -0.237; H -3.083 -3.081 -0.949; H -1.603 -3.522 -0.652; O -1.963 1.747 3.263; H -1.380 1.438 2.521; H -2.864 1.754 2.906; O 0.089 -3.868 -0.897; H 0.464 -2.995 -0.623; H 0.444 -4.052 -1.779"}, {"species": "[GeCl₂(OH)₂]²⁻", "spin": "singlet", "coordination_number": 4, "shape": "seesaw", "opposite_each_other": ["Cl and Cl"], "bonds_to_the_centre": [{"donor": "Cl", "B3LYP-D4_lengths_Å": [2.775, 2.79], "ωB97M-V_bond_orders": [0.35, 0.34]}, {"donor": "OH", "B3LYP-D4_lengths_Å": [1.915, 1.915], "ωB97M-V_bond_orders": [0.68, 0.68]}], "ωB97M-V_charges_e": {"Ge": 0.68, "Cl, on average": -0.76, "OH, on average": -0.58}, "most_positive_proton": {"on": "O", "ωB97M-V_charge_e": 0.369, "B3LYP-D4_bond_length_Å": 0.972}, "ωB97M-V_levels_eV": {"highest filled": -7.761, "lowest empty": 1.117}, "ωB97M-V_dipole_D": 2.13, "ωB97M-V_SMD_solvation_energy_kJ_per_mol": -771.3, "CCSD_T1_diagnostic": 0.0138, "B3LYP-D4_zero_point_energy_kJ_per_mol": 69.0, "symmetry_number": 2, "searched": {"relaxations by the learned potential": 132, "constitutions ranked by DFT": 4, "forms that DFT began to relax": 7}, "B3LYP-D4_harmonic_wavenumbers_cm⁻¹": "72i 80 84 128 163 176 226 264 285 447 498 808 818 3744 3746", "B3LYP-D4_atoms_Å": "Ge 0.000 0.000 0.000; Cl 1.351 1.455 -1.961; Cl -1.791 -1.356 1.629; O -0.708 -0.965 -1.495; O -1.321 1.387 0.035; H -0.288 -0.566 -2.275; H -2.024 1.054 0.617"}], "run_times": ["a search by a learned potential (OrbMol-v2, with a cheap continuum), with single points by B3LYP-D4 in C-PCM water in PySCF, 2 runs (3 to 13 atoms): 18 to 64 s each on 8 vCPUs (AMD EPYC).", "relaxation of the likeliest forms by B3LYP-D4 in C-PCM water, in PySCF, 2 runs (13 atoms): 67 to 144 s each on 8 vCPUs (AMD EPYC).", "a search by a learned potential (OrbMol-v2, with a cheap continuum), with single points and forces by B3LYP-D4 in C-PCM water in PySCF, 2 runs (7 to 13 atoms): 57 to 117 s each on 8 vCPUs (AMD EPYC).", "relaxation of the likeliest forms by B3LYP-D4 in C-PCM water, in PySCF, 2 runs (3 to 7 atoms): 17 to 107 s each on 4 vCPUs (AMD EPYC, Intel Xeon).", "vibrations by B3LYP-D4 in C-PCM water, in PySCF, 5 runs (2 to 10 atoms): 5 to 199 s each on 4 vCPUs (AMD EPYC, Intel Xeon).", "def2-TZVPD single points in PySCF, in four functionals in SMD water, and in ωB97M-V also in C-PCM and a vacuum, 8 runs (2 to 13 atoms): 5 to 456 s each on 4 vCPUs (AMD EPYC, Intel Xeon).", "a search for forms with more bound waters by a learned potential (OrbMol-v2, with a cheap continuum), with single points by B3LYP-D4 in C-PCM water in PySCF (13 atoms): 32 s on 8 vCPUs (AMD EPYC).", "a search of outer waters by a learned potential (OrbMol-v2, with a cheap continuum), 3 runs (43 to 46 atoms): 345 to 852 s each on 32 vCPUs (AMD EPYC, Intel Xeon).", "relaxation with outer waters by B3LYP-D4 in C-PCM water, in PySCF, 3 runs (43 to 46 atoms): 424 to 826 s each on 16 vCPUs (AMD EPYC, Intel Xeon).", "def2-TZVPD single points in PySCF, in three functionals in SMD water, 2 runs (43 to 46 atoms): 684 to 862 s each on 16 vCPUs (AMD EPYC).", "vibrations with outer waters by B3LYP-D4 in C-PCM water, in PySCF, 2 runs (46 atoms): 1,326 to 1,743 s each on 32 vCPUs (AMD EPYC).", "relaxation by B3LYP-D4 in C-PCM water, in PySCF (2 atoms): 17 s on 4 vCPUs (AMD EPYC).", "ωB97M-V/def2-QZVPPD single point in SMD water, in PySCF, 4 runs (2 to 10 atoms): 5 to 89 s each on 4 vCPUs (AMD EPYC)."]}